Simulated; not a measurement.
{"formula": "Fr6BaF8", "space_group": "Fm-3m", "property": "relaxed structure and formation energy", "method": {"name": "r²SCAN", "program": "dft", "known_error": "On oxides and halides in our tests, it missed measured formation enthalpies by 0.07 eV per atom and volumes by 1% on average."}, "notes": ["A learned potential took the relaxation's first steps, and DFT finished it. No distortion of lower symmetry was looked for, except any that an order of spins or orbitals brings, so the crystal may be unstable against one.", "The values with spin–orbit coupling rest on a further run, with no atom moved. All the others leave it out.", "The hull is built from a list of measured and predicted phases of these elements, in the same method. Most of those were relaxed by a learned potential and then loosely by DFT, which in a few left the potential's cell as it was.", "A label such as F1 counts that element's sites, in the structure's order.", "The formation energy is relative to bcc Fr (a calculated form, as the solid has never been made), bcc Ba and F₂ molecules.", "Our list of phases has no other structure of this formula, so none was compared.", "Nearly all the compounds of Fr from which the hull is built are copies of like elements' compounds, so a missing competing phase is likelier than usual.", "Francium has no stable isotope, so this crystal is radioactive.", "The gap of a halide in r²SCAN is typically 25 to 35% too narrow, by our tests.", "With spin–orbit coupling a gap in r²SCAN is usually too narrow, so it needn't be nearer the real one than the gap without."], "values": {"formation_energy_eV_per_atom": -3.013, "energy_above_hull_meV_per_atom": 32, "band_gap_eV": 5.26, "gap_is_direct": true, "least_direct_gap_eV": 5.26, "density_g_per_cm3": 5.84, "volume_Å3_per_atom": 30.82, "magnetic_order": "none", "formation_energy_with_spin_orbit_eV_per_atom": -3.015, "band_gap_with_spin_orbit_eV": 5.06, "least_direct_gap_with_spin_orbit_eV": 5.06, "dimensions_of_bonding": 3, "is_polar": false, "nearest_neighbours_Å": {"Ba–F": 2.59, "Fr–F": 3.07}, "neighbours": {"Fr": "6 F (2 at 3.07 and 4 at 3.11 Å) [FrF₆ octahedron, angles 72 to 108°]", "Ba": "6 F at 2.59 Å [BaF₆ octahedron]", "F1": "6 Fr at 3.07 Å", "F2": "1 Ba at 2.59 Å and 4 Fr at 3.11 Å"}, "lowest_mixture_of_other_formulas": [{"formula": "FrF", "space_group": "Fm-3m", "share_of_atoms": 0.8, "formation_energy_eV_per_atom": -2.761, "structure_is_by_analogy": true}, {"formula": "BaF2", "space_group": "Fm-3m", "share_of_atoms": 0.2, "formation_energy_eV_per_atom": -4.183, "structure_is_from": "the Materials Project"}], "energy_above_that_mixture_meV_per_atom": 32}, "structure": {"cell": {"a": 12.275}, "sites": [["Fr", "24d", 0, 0.25, 0.25], ["Ba", "4a", 0, 0, 0], ["F", "8c", 0.25, 0.25, 0.25], ["F", "24e", 0.2107, 0, 0]], "relaxed_in": "r²SCAN", "before_relaxation": {"source": "a guess, made by putting other elements into another crystal's structure, with its cell estimated from like compounds, by learned potentials and a fit to DFT's volumes", "space_group": "Fm-3m", "cell": {"a": 12.339}, "sites": [["Fr", "24d", 0, 0.25, 0.25], ["Ba", "4a", 0, 0, 0], ["F", "8c", 0.25, 0.25, 0.25], ["F", "24e", 0.2144, 0, 0]]}}, "notes_on_the_results": {"notes": ["The relaxed crystal is itself among the listed phases, one built by analogy with a form of Cs₆BaF₈.", "No moments survive from a start with parallel spins.", "The band gap is direct, at Γ."]}, "run_times": {"relaxation_and_ground_state": ["The learned potential PET-MAD, first guess at the structure, which DFT may not use (15 atoms): 17 s on 4 vCPUs (AMD EPYC).", "r²SCAN single point, 3 runs (15 atoms): from 14 s (16 k-points) to 48 s (3×3×3 k-mesh, spin-polarised) on 4 vCPUs (Intel Xeon), summing to 93 s.", "r²SCAN relaxation (15 atoms, 3×3×3 k-mesh, 5 steps): 71 s on 4 vCPUs (Intel Xeon).", "r²SCAN single point with band energies, 2 runs (15 atoms, 3×3×3 k-mesh): 23 s (bands at 2 k-points) and 38 s (bands at 22 k-points) on 4 vCPUs (Intel Xeon).", "r²SCAN+SOC single point with band energies, 2 runs (15 atoms, 16 k-points): 68 s (bands at 7 k-points) and 4.2 min (with a search for the band edges over many further k-points) on 16 vCPUs (Intel Xeon).", "Together these used 1.7 vCPU-hours."]}}